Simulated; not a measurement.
{"formula": "Mg3Al2Si3O12", "space_group": "Ia-3d", "property": "the optical frequencies, with the atoms that move in each", "method": {"name": "lattice dynamics at Γ, starting from the crystal as relaxed in BLYP", "program": "our DFT code", "run_in": "BLYP", "as_run": ["Our DFT code calculated the vibrations at Γ by perturbation theory in BLYP, for the relaxed crystal."], "in_general": "The harmonic frequencies at the zone centre of the primitive cell are calculated in the ground state's own method and magnetic order, for a metal or an insulator. They leave out the longitudinal shift, anharmonicity and the rest of the zone, so they can't show that a crystal is stable. Against 15 or more crystals' measurements, r²SCAN's and HSE06's highest frequency was typically 2 or 3% off, more if soft. Our DFT code gives the force constants, or VASP the forces on displaced atoms, from which our own scripts take them. The scripts impose the crystal's symmetry and the acoustic sum rule, and find the modes."}, "notes": ["Our DFT code calculated the vibrations at Γ by perturbation theory in BLYP, for the relaxed crystal."], "structure": {"cell": {"a": 11.644}, "sites": [["Mg", "24c", 0.125, 0, 0.25], ["Al", "16a", 0, 0, 0], ["Si", "24d", 0.375, 0, 0.25], ["O", "96h", 0.0327, 0.549, 0.3464]], "relaxed_in": "BLYP", "starting_structure": "a measured one from the Crystallography Open Database"}, "values": {"lowest_optical_vibration_at_Γ_in_cm⁻¹": 68, "highest_vibration_at_Γ_without_the_longitudinal_shift_in_cm⁻¹": 1007}, "notes_on_the_results": {"notes": ["Optical vibrations at Γ in cm⁻¹, each with the element that has the largest share of its kinetic energy: 68 (×3, 82% Mg), 76 (×3, 91% Mg), 87 (×3, 81% Mg), 122 (×3, 86% Mg), 128 (×3, 56% O), 130 (73% O), 148 (×3, 70% Mg), 157 (×3, 76% O), 163 (×3, 74% Mg), 179 (×3, 59% O), 190 (×3, 66% O), 192 (×3, 69% Mg), 198 (×2, 46% Mg), 198 (×2, 58% O), 199 (×3, 61% O), 210 (×3, 54% O), 220 (67% Mg), 243 (×3, 44% O), 246 (×3, 79% Mg), 253 (×3, 78% O), 256 (×3, 84% O), 269 (×3, 52% O), 272 (×3, 63% O), 275 (×2, 75% Mg), 285 (74% O), 285 (81% Mg), 287 (×2, 95% O), 295 (54% O), 303 (×3, 63% O), 304 (×3, 79% Mg), 310 (×3, 42% O), 315 (×2, 63% O), 319 (×3, 66% O), 327 (×3, 48% O), 330 (×3, 74% O), 330 (×2, 68% O), 330 (×3, 81% O), 332 (×3, 84% O), 333 (100% O), 353 (×2, 78% O), 354 (58% O), 354 (×2, 87% O), 360 (×3, 58% O), 360 (×3, 70% O), 363 (×3, 86% O), 375 (82% O), 378 (×3, 60% O), 398 (×3, 48% Al), 407 (×2, 52% O), 421 (83% O), 424 (×3, 58% O), 426 (×3, 64% Al), 436 (61% O), 453 (×3, 83% O), 454 (×3, 92% O), 465 (×3, 90% O), 470 (×2, 48% O), 472 (×3, 64% O), 482 (×3, 73% O), 486 (66% Al), 492 (×3, 72% O), 497 (×2, 98% O), 499 (×3, 50% O), 503 (×3, 50% O), 526 (×2, 81% O), 534 (100% O), 546 (×3, 87% O), 546 (×3, 51% O), 562 (61% O), 570 (×3, 91% O), 596 (×3, 73% O), 604 (×2, 74% O), 614 (×3, 65% O), 619 (×3, 79% O), 628 (×2, 63% O), 636 (×3, 63% O), 673 (70% O), 795 (×3, 61% O), 810 (×3, 57% O), 815 (×3, 59% O), 817 (×2, 100% O), 820 (×3, 75% O), 836 (×3, 94% O), 844 (×3, 58% O), 844 (×3, 61% O), 857 (98% O), 859 (×3, 67% O), 859 (×2, 91% O), 875 (100% O), 881 (×2, 56% O), 881 (×2, 53% O), 897 (×3, 70% O), 914 (×3, 59% O), 917 (×3, 68% O), 972 (65% O), 986 (57% O), 1007 (×3, 61% O). In a polar crystal these are the transverse frequencies.", "Each element's frequency in cm⁻¹, if one of its atoms moved in every primitive cell, all in step, with the other atoms held, as a root mean square over sites and directions: Mg 240, Al 429, Si 631 and O 547. The root mean square of all the frequencies at Γ, with the three acoustic ones as zero, is 516 cm⁻¹."]}, "run_times": {"this_calculation": ["Our DFT code, BLYP DFPT Γ-point phonons with their ground state (80 atoms, 3×3×3 k-mesh): 2.6 min on 16 vCPUs (Intel Xeon)."]}}